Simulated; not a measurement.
{"formula": "Sr2VS4", "space_group": "Pnn2", "property": "Bader charges", "method": {"name": "r²SCAN+rVV10, with Bader's analysis of the density", "program": "our DFT code", "known_error": "In our tests on over 100 crystals, our DFT code's and VASP's mean charges of an element differed by 0.01 e in the median, and by about 0.3 e at most, in perchlorates, where our DFT code's match a calculation with all the electrons."}, "notes": ["Sites are numbered by element in the order of the structure's list, and are given only where an element's atoms differ by 0.05 e or more.", "A Bader charge is not an oxidation state: in a salt it's usually smaller, and in an alloy it also counts how the atoms share the space.", "Our own script averages the atoms' charges, and gives any maximum of the density on a bond between two like atoms of a non-metal or metalloid to those atoms.", "The remaining notes are on the crystal's structure and ground state.", "Without a U, the gap in r²SCAN+rVV10 of a compound with moments on an open d shell can be several times too narrow.", "r²SCAN+rVV10 can choose the wrong magnetic order, or give one to a crystal that really has none."], "structure": {"cell": {"a": 9.695, "b": 10.181, "c": 7.206}, "sites": [["Sr", "2a", 0, 0, 0], ["Sr", "2b", 0, 0.5, 0.449], ["Sr", "4c", 0.2456, 0.1903, 0.527], ["V", "4c", 0.2447, 0.7751, 0.5187], ["S", "4c", 0.0605, 0.784, 0.3365], ["S", "4c", 0.0666, 0.2761, 0.8515], ["S", "4c", 0.2388, 0.5817, 0.6611], ["S", "4c", 0.2403, 0.9313, 0.7353]], "relaxed_in": "r²SCAN+rVV10", "starting_structure": "a calculated one from the Open Quantum Materials Database"}, "values": {"mean_charges_e": {"Sr": 1.55, "V": 1.57, "S": -1.17}, "charges_of_unlike_sites_e": {"S1": -1.18, "S2": -1.11, "S3": -1.15, "S4": -1.23}, "mean_basin_volumes_Å3": {"Sr": 19.4, "V": 10.1, "S": 32.2}}, "ground_state": {"method": "r²SCAN+rVV10", "program": "our DFT code", "energy_above_hull_meV_per_atom": 92, "magnetic_order": "ferromagnetic", "kind_of_order_is_decided_in_this_method": false}, "notes_on_the_results": {"notes": ["The remaining notes are on the crystal's structure and ground state.", "The crystal's relaxation began in space group Ama2 with 14 atoms in the primitive cell, and didn't keep that symmetry."]}, "run_times": {"this_property": ["Our DFT code, r²SCAN+rVV10 single point with Bader charges (56 atoms, 4×4×4 k-mesh, spin-polarised): 7.7 min on 16 vCPUs (AMD EPYC)."]}}